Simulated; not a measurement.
{"formula": "Ta5Mn4Rh", "space_group": "P4/mmm", "property": "a calculation that gave no result", "of": {"calculation": "magnetocrystalline anisotropy", "settings": {"functional": "r2SCAN", "self-consistent": false}}, "method": {"name": "magnetocrystalline anisotropy, for the crystal as relaxed in r²SCAN", "program": "dft"}, "notes": ["The remaining notes are on the crystal's structure and ground state.", "The magnetic orders were compared without spin–orbit coupling, which is strong on Rh, and can change which is lowest."], "caution": "The crystal's structure or ground state is in some doubt; see the notes after the results.", "structure": {"cell": {"a": 3.042, "c": 15.653}, "sites": [["Ta", "1a", 0, 0, 0], ["Ta", "2g", 0, 0, 0.1942], ["Ta", "2g", 0, 0, 0.388], ["Mn", "2h", 0.5, 0.5, 0.0973], ["Mn", "2h", 0.5, 0.5, 0.293], ["Rh", "1d", 0.5, 0.5, 0.5]], "relaxed_in": "r²SCAN", "starting_structure": "a calculated one from the Alexandria database"}, "ground_state": {"method": "r²SCAN", "program": "dft", "energy_above_hull_meV_per_atom": 56, "magnetic_order": "ferromagnetic", "kind_of_order_is_decided_in_this_method": false}, "notes_on_the_results": {"notes": ["The anisotropy is not settled, since the spins' response to spin–orbit coupling could not be solved.", "The remaining notes are on the crystal's structure and ground state.", "The magnetic order is undecided, since the lowest states are too close to rank with confidence. DFT often gives a metal weak moments that the real one lacks, so this one's may not be real."]}, "run_times": {"this_calculation": ["r²SCAN single point with force-theorem magnetic anisotropy, stopped by an error (10 atoms, 288 k-points, spin-polarised): 35 s on 16 vCPUs (AMD EPYC)."]}}